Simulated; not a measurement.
{"formula": "PtSb2", "space_group": "Pa-3", "property": "the elastic constants, and the bulk, shear and Young's moduli", "method": {"name": "small strains, starting from the crystal as relaxed in AM05", "program": "VASP 6.6.1", "run_in": "AM05", "as_run": ["VASP strained the relaxed crystal, in AM05."], "in_general": "The cell is strained slightly along each independent direction, its atoms are relaxed, and the elastic constants are read from the stresses, in the ground state's own method and magnetic order. The moduli are Hill's means for a dense polycrystal at 0 K. They say how a perfect crystal gives at first, and nothing of when it yields or breaks. Our DFT code, VASP or ABINIT gives the forces and stresses, and our own scripts fit the constants to them. Outside our DFT code they also relax the atoms, and they correct VASP's stress for its cutoff."}, "notes": ["VASP strained the relaxed crystal, in AM05."], "values": {"bulk_modulus_in_GPa": 120, "shear_modulus_in_GPa": 63, "Young's_modulus_in_GPa": 161}, "structure": {"cell": {"a": 6.453}, "sites": [["Pt", "4a", 0, 0, 0], ["Sb", "8c", 0.3743, 0.3743, 0.3743]], "relaxed_in": "AM05", "starting_structure": "a measured one from the Crystallography Open Database"}, "notes_on_the_results": {"notes": ["Elastic constants in GPa (atoms relaxed under strains of about 2%): C₁₁ = 239, C₁₂ = 61.2, C₄₄ = 49.9.", "A polycrystal, by Hill's mean: bulk modulus 120 GPa, shear modulus 63.0 GPa, Young's modulus 161 GPa, Poisson's ratio 0.28."]}, "run_times": {"this_calculation": ["The learned potential PET-OMat, finite-difference Hessian to precondition DFT's relaxation, 2 runs (12 atoms): 9 to 10 s each on 4 vCPUs (AMD EPYC).", "VASP, AM05 relaxation in a fixed cell for the elastic constants, 2 runs (12 atoms, 9×9×9 k-mesh, 3 steps): 46 to 48 min each on 16 vCPUs (AMD EPYC).", "Together these used 25 vCPU-hours."]}}